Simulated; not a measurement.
{"formula": "Na2HPO4", "space_group": "P2_1/c", "property": "Seebeck coefficient against doping and temperature", "of": {"carriers": "holes"}, "method": {"name": "Boltzmann equation at a constant relaxation time, on HSE06's bands with spin–orbit coupling, as our own script fitted them to its levels and r²SCAN's", "program": "The DFT code and BoltzTraP2 26.3.1", "known_error": "In our only tests with gaps over 1 eV in r²SCAN, on three oxides and TiCoSb, whose gaps reach 2.2 eV, it fell short of all 14 measured coefficients, typically by a third. Our checks add no k-points between the lines that a note describes, so a value can occasionally be off by several times what they show, above all where many bands cross near an edge, as in a supercell."}, "notes": ["Each mass is that of one parabolic band with as many holes and the same conductivity or Seebeck coefficient.", "The values without an axis are for grains of all orientations side by side. In so low a symmetry the axes are the conductivity's principal ones, which are found anew at each doping and temperature.", "While one sign of carrier conducts, the coefficient depends on how the relaxation time changes with energy, and not on its length. The second set of values has scattering in proportion to the density of states, which in doped crystals missed measurements by more, nearly always falling short, and sometimes had the wrong sign.", "Doping only moves the Fermi level in the static crystal's bands, which is crude at 10²¹ per cm³. Phonon drag and polarons are left out, and whether the crystal can be so doped or so heated isn't calculated.", "The remaining notes are on the crystal's structure and ground state.", "The gap in r²SCAN is typically 20 to 30% too narrow, by our tests."], "caution": "Some of these results are doubtful; see the notes after them.", "structure": {"cell": {"a": 5.41, "b": 6.823, "c": 10.893, "beta": 116.13}, "sites": [["Na", "2a", 0, 0, 0], ["Na", "2c", 0, 0, 0.5], ["Na", "4e", 0.392, 0.2329, 0.3909], ["H", "4e", 0.044, 0.5053, 0.2643], ["P", "4e", 0.3377, 0.7485, 0.8091], ["O", "4e", 0.2114, 0.5772, 0.8547], ["O", "4e", 0.2174, 0.5537, 0.346], ["O", "4e", 0.2369, 0.7496, 0.655], ["O", "4e", 0.3534, 0.2432, 0.1055]], "relaxed_in": "r²SCAN", "starting_structure": "a calculated one from the Materials Project"}, "values": {"net_doping_per_cm3": [1e+18, 1e+19, 1e+20, 1e+21], "seebeck_coefficient_microvolt_per_K": {"300 K": [799, 601, 403, 208], "600 K": [843, 644, 446, 246], "900 K": [865, 667, 468, 268]}, "seebeck_coefficient_with_scattering_by_density_of_states_microvolt_per_K": {"300 K": [726, 528, 331, 149], "600 K": [816, 617, 419, 223], "900 K": [858, 659, 461, 264]}, "seebeck_coefficient_by_axis_microvolt_per_K": {"best conducting": {"300 K": [793, 595, 397, 202], "600 K": [840, 642, 443, 243], "900 K": [866, 667, 469, 269]}, "second": {"300 K": [799, 600, 403, 208], "600 K": [842, 643, 445, 244], "900 K": [861, 662, 464, 264]}, "third": {"300 K": [817, 618, 420, 222], "600 K": [852, 654, 455, 255], "900 K": [872, 673, 475, 275]}}, "conductivity_over_relaxation_time_1e18_per_ohm_m_s": {"300 K": [0.0018, 0.018, 0.18, 1.6], "600 K": [0.001, 0.01, 0.099, 0.94], "900 K": [0.0007, 0.007, 0.07, 0.67]}, "conductivity_over_relaxation_time_by_axis_1e18_per_ohm_m_s": {"best conducting": {"300 K": [0.0025, 0.025, 0.24, 2.2], "600 K": [0.0013, 0.013, 0.13, 1.2], "900 K": [0.00093, 0.0093, 0.092, 0.88]}, "second": {"300 K": [0.0021, 0.021, 0.2, 1.8], "600 K": [0.0012, 0.012, 0.11, 1.1], "900 K": [0.0008, 0.008, 0.08, 0.76]}, "third": {"300 K": [0.00083, 0.0083, 0.083, 0.78], "600 K": [0.00052, 0.0052, 0.052, 0.49], "900 K": [0.00038, 0.0038, 0.038, 0.36]}}, "fermi_level_below_the_valence_band_top_eV": {"300 K": [-0.18, -0.12, -0.06, 0.0], "600 K": [-0.43, -0.31, -0.19, -0.07], "900 K": [-0.68, -0.5, -0.32, -0.14]}, "conductivity_mass_in_electron_masses": {"300 K": [16, 16, 16, 18], "600 K": [28, 28, 28, 30], "900 K": [40, 40, 40, 42]}, "seebeck_mass_in_electron_masses": {"300 K": [11, 11, 11, 10], "600 K": [7.5, 7.5, 7.4, 7.1], "900 K": [5.9, 5.9, 5.9, 5.7]}, "highest_power_factor_over_relaxation_time_1e10_W_per_m_K2_s": {"300 K": 6.9, "600 K": 5.7, "900 K": 4.8}, "doping_at_that_power_factor_per_cm3": {"300 K": 1e+21, "600 K": 1e+21, "900 K": 1e+21}, "seebeck_coefficient_at_that_power_factor_microvolt_per_K": {"300 K": 208, "600 K": 246, "900 K": 268}, "gap_of_these_bands_eV": 6.76}, "ground_state": {"method": "r²SCAN", "program": "dft", "energy_above_hull_meV_per_atom": 0, "magnetic_order": "none"}, "notes_on_the_results": {"notes": ["The holes are so heavy that they may hop rather than move in bands, which the calculation assumes.", "The bands are r²SCAN's, corrected by a fit to HSE06's own levels at 36 k-points. Near the edges the fit misses a point that is left out of it by about 2 meV, on average.", "The bands have a gap of 6.76 eV, against a gap of 5.65 eV in r²SCAN with spin–orbit coupling.", "Within 0.3 eV of their top, the valence bands have maxima at the zone-boundary point k = (0.5, 0, 0) (one valley), at the zone-boundary point k = (0, 0.5, 0) (one valley, shared by 2 bands, 0.03 eV lower), at the zone-boundary point k = (0.5, 0, −0.5) (one valley, 0.03 eV lower), at the zone-boundary point k = (0, 0.5, 0.5) (one valley, 0.10 eV lower) and further off at other points. Here k is in the reciprocal axes of the conventional cell. Valleys with a barrier of under 15 meV between them count as one. Where two bands cross, the interpolation can make the crossing look like a valley.", "The sums count the calculated bands' states within 1.2 eV of the band edges, with BoltzTraP2's limit on the Fermi function's argument (fd._FD_XMAX) set to 60. For the second set, our script finds the mean squared velocity at each energy in bins of 0.005 meV, on up to eight randomly shifted k-meshes.", "BoltzTraP2 interpolated the bands from 380 k-points that symmetry leaves distinct, and misses further points near the edges by about 1 meV. The crystal's lattice planes lie up to 9.8 Å apart, so each k-point near a band edge was put on a line of 12 across the zone, at right angles to those planes. As a check, the sums were repeated with lines of half as many, and with a Fourier series that is smoother from one line to the next, each time with other random shifts. That changes the given tables of Seebeck coefficients and conductivities by 2% or less, with a coefficient's size taken as at least 86 μV/K and at most 500.", "The highest power factor is sought among the dopings of 10¹⁷ to 10²¹ per cm³ that give the coefficient the carriers' own sign, and leave the Fermi level within 0.5 eV of the gap. At 300, 600 and 900 K it is still rising at one of those limits."]}, "run_times": {"this_property": ["r²SCAN+SOC single point with band energies, 6 runs (32 atoms, 30 k-points): from 11 s (bands at 6 k-points) to 38 s (bands at 40 k-points) on 16 vCPUs (AMD EPYC), summing to 2.7 min.", "Gaussian-process model of a hybrid's correction to the bands, 3 runs: 1 to 2 s each on 4 vCPUs (AMD EPYC), summing to 4 s.", "HSE06+SOC single point with band energies, 4 runs (32 atoms, 12 k-points, light settings): from 46 s (bands at 6 k-points) to 2.8 min (bands at 9 k-points) on 32 vCPUs, summing to 7.4 min.", "r²SCAN+SOC single point with band energies, 4 runs (32 atoms, 30 k-points): from 39 s to 2.6 min (both of those: bands at 66 k-points) on 16 vCPUs (Intel Xeon), summing to 7.3 min.", "BoltzTraP2, band interpolation and Boltzmann transport, 3 runs (32 atoms, 14 bands): from 26 s (236 irreducible k-points) to 28 s (380 irreducible k-points) on 4 vCPUs (AMD EPYC), summing to 81 s.", "BoltzTraP2, band interpolation and search for valleys (32 atoms, 14 bands, 121 irreducible k-points): 4 s on 4 vCPUs (AMD EPYC).", "Together these used 6.7 vCPU-hours."]}}